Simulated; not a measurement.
{"formula": "Mg4InSn5", "space_group": "P4/mmm", "property": "plasma frequency and Fermi velocity", "method": {"name": "r²SCAN", "program": "The DFT code and BoltzTraP2 26.3.1", "known_error": "In our tests on 28 metals, its plasma frequencies missed the measured ones by 13% in the median and were mostly too high, most of all in the magnets Fe and FeSn, at 1.7 and 2.6 times the measured."}, "notes": ["BoltzTraP2 interpolated the bands from 1470 irreducible k-points. The sums over the Fermi surface are at 300 K, without spin–orbit coupling. The plasma frequency is Drude's, unscreened. All electrons are taken to have one mean free path λ, which isn't calculated. Correlations that make electrons heavier are left out.", "The remaining notes are on the crystal's structure and ground state.", "r²SCAN puts grey tin, the reference for Sn, about 0.1 eV per atom too far below white tin, the metal (against the real difference in Mehl et al., arXiv:2010.07168). So a metal's formation energy can be about 0.1 eV too high for each Sn atom, as our fit to measured intermetallics also finds, with a wide scatter. That changes its energy above the hull only where elemental Sn is a competing phase."], "structure": {"cell": {"a": 3.289, "c": 22.469}, "sites": [["Mg", "2g", 0, 0, 0.2113], ["Mg", "2g", 0, 0, 0.4041], ["In", "1a", 0, 0, 0], ["Sn", "1d", 0.5, 0.5, 0.5], ["Sn", "2h", 0.5, 0.5, 0.1158], ["Sn", "2h", 0.5, 0.5, 0.3077]], "relaxed_in": "r²SCAN", "starting_structure": "a calculated one from the Alexandria database"}, "values": {"plasma_frequency_eV": 7.77, "rms_fermi_velocity_1e5_m_per_s": 11.5, "resistivity_times_mean_free_path_1e-16_ohm_m2": 9.98, "lowest_plasma_frequency_eV": 5.56, "highest_plasma_frequency_eV": 8.67, "resistivity_times_mean_free_path_along_best_axis_1e-16_ohm_m2": 8.48, "resistivity_times_mean_free_path_along_worst_axis_1e-16_ohm_m2": 15.4}, "ground_state": {"method": "r²SCAN", "program": "dft", "energy_above_hull_meV_per_atom": 119, "magnetic_order": "none"}, "notes_on_the_results": {"notes": ["The plasma frequency is 8.67 eV in the ab plane and 5.56 along c, with a root mean square of 7.77. On their own k-mesh, these sums have 0.42 states per eV and atom at the Fermi level.", "The resistivity times λ is 8.48 × 10⁻¹⁶ Ω m² in the ab plane and 15.4 along c, with a harmonic mean of 9.98."]}, "run_times": {"this_property": ["r²SCAN single point with band energies (10 atoms, 196 k-points, bands at 56 k-points): 23 s on 4 vCPUs (AMD EPYC).", "r²SCAN single point with band energies, 8 runs (10 atoms, 196 k-points): from 10 s (bands at 100 k-points) to 38 s (bands at 1,470 k-points) on 16 vCPUs (AMD EPYC), summing to 2.6 min.", "BoltzTraP2, band interpolation and Boltzmann transport, 5 runs (10 atoms, 11 bands): from 14 s (56 irreducible k-points) to 29 s (1,470 irreducible k-points) on 4 vCPUs (AMD EPYC), summing to 95 s.", "Together these used 49 vCPU-minutes."]}}